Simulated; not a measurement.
{"formula": "InSiS3", "space_group": "P-31m", "property": "relaxed structure and formation energy", "method": {"name": "r²SCAN+rVV10", "program": "dft", "known_error": "On layered crystals in our tests, it missed measured formation enthalpies by 0.08 eV per atom and volumes by 1.9% on average. Its competing phases and elements may have used one too. Put on one zero, their energies agreed within 0.13 meV per atom in nine of ten, but about one magnetic run in fifty ended in another state."}, "notes": ["A learned potential took the relaxation's first steps, and DFT finished it. No distortion of lower symmetry was looked for, except any that an order of spins or orbitals brings, so the crystal may be unstable against one.", "The hull is built from a list of measured and predicted phases of these elements, in the same method. Most of those were relaxed by a learned potential and then loosely by DFT, which in a few left the potential's cell as it was.", "The formation energy is relative to fcc In, diamond Si and orthorhombic S₈.", "Our list of phases has no other structure of this formula, so none was compared.", "The gap in r²SCAN+rVV10 is typically 20 to 30% too narrow, by our tests."], "values": {"formation_energy_eV_per_atom": -0.735, "energy_above_hull_meV_per_atom": 0, "cohesive_energy_eV_per_atom": 4.07, "band_gap_eV": 1.62, "gap_is_direct": false, "least_direct_gap_eV": 2.38, "density_g_per_cm3": 3.63, "volume_Å3_per_atom": 21.85, "magnetic_order": "none", "dimensions_of_bonding": 2, "is_polar": false, "nearest_neighbours_Å": {"Si–S": 2.14, "In–S": 2.67}, "neighbours": {"In": "6 S at 2.67 Å [InS₆ octahedron, angles 85 to 96°]", "Si": "3 S at 2.14 Å and 1 Si at 2.25 Å [SiS₃, with angles of 114°]", "S": "1 Si at 2.14 Å and 2 In at 2.67 Å"}, "shortest_distances_of_other_pairs_Å": {"In–In": 3.58, "In–Si": 3.76}, "lowest_mixture_of_other_formulas": [{"formula": "SiS2", "space_group": "P2_1/c", "share_of_atoms": 0.6, "formation_energy_eV_per_atom": -0.753, "structure_is_from": "the Materials Project"}, {"formula": "InS", "space_group": "Pnnm", "share_of_atoms": 0.4, "formation_energy_eV_per_atom": -0.706, "structure_is_from": "the Materials Project"}], "energy_above_that_mixture_meV_per_atom": -1}, "structure": {"cell": {"a": 6.209, "c": 6.546}, "sites": [["In", "2c", "1/3", "2/3", 0], ["Si", "2e", 0, 0, 0.1721], ["S", "6k", 0.3324, 0, 0.2568]], "relaxed_in": "r²SCAN+rVV10", "before_relaxation": {"source": "a calculated one from the Alexandria database", "space_group": "P-31m", "cell": {"a": 6.269, "c": 7.237}, "sites": [["In", "2c", "1/3", "2/3", 0], ["Si", "2e", 0, 0, 0.1567], ["S", "6k", 0.3308, 0, 0.2349]]}}, "notes_on_the_results": {"notes": ["Through its 6 S, In shares edges with 3 In, and corners with 6 Si. Through its 3 S, Si shares corners with 6 In.", "The strongest bonds, judged by their lengths, form layers, and the shortest contact between those is S–S at 3.79 Å.", "The SiS₂ in the mixture lies 7 meV per atom below a measured form, which is in space group Ibam (COD 1010272).", "No moments survive from a start with parallel spins.", "The band gap is indirect, from a point near k = (0.36, 0.27, 0.18) to Γ. The least direct gap lies at a point near k = (0.44, 0.12, 0.22). Here k is in the reciprocal axes of the conventional cell."]}, "run_times": {"relaxation_and_ground_state": ["The learned potential PET-MAD, first guess at the structure, which DFT may not use (10 atoms): 13 s on 4 vCPUs (Intel Xeon).", "r²SCAN+rVV10 single point (10 atoms, 4×4×4 k-mesh, spin-polarised): 8 s on 4 vCPUs (Intel Xeon Platinum 8488C).", "r²SCAN+rVV10 relaxation, 2 runs (10 atoms): 10 s (4×4×4 k-mesh, 7 steps) and 16 s (192 k-points, 2 steps) on 4 vCPUs (Intel Xeon).", "r²SCAN+rVV10 single point with band energies, 3 runs (10 atoms, 4×4×4 k-mesh): from 6 s (bands at 27 k-points) to 15 s (bands at 63 k-points) on 4 vCPUs, summing to 27 s.", "Together these used 4.9 vCPU-minutes."]}}